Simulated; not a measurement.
{"formula": "Na2LiSbCl6", "space_group": "R3", "property": "refractive index and optical absorption", "method": {"name": "r²SCAN+rVV10 by independent particles, moved to HSE06's gap, without excitons, local fields, phonons or spin–orbit coupling", "program": "dft", "known_error": "In our tests on 54 crystals with direct gaps over 1.2 eV, it missed the refractive index measured below the gap by 3% on average, while Abbe numbers were about a quarter too high, and absorption near the edge was often only half the measured."}, "notes": ["The onsets rest on HSE06's gap, which is too narrow in such halides, and leave out excitons, which lower a real edge and so take back part of that error. In our tests on five, that gap lay from 1.5 eV under the measured edge of absorption to 0.3 above it.", "Coordinates of k are in the reciprocal axes of the conventional cell.", "The remaining notes are on the crystal's structure and ground state.", "The gap of a halide in r²SCAN+rVV10 is typically 25 to 35% too narrow, by our tests.", "With spin–orbit coupling a gap in r²SCAN+rVV10 is usually too narrow, so it needn't be nearer the real one than the gap without."], "caution": "Some of these results are doubtful; see the notes after them.", "structure": {"cell": {"a": 6.784, "c": 18.097}, "sites": [["Na", "3a", 0, 0, 0], ["Na", "3a", 0, 0, 0.4966], ["Li", "3a", 0, 0, 0.2916], ["Sb", "3a", 0, 0, 0.801], ["Cl", "9b", 0.027, 0.7029, 0.8934], ["Cl", "9b", 0.0293, 0.3174, 0.3902]], "relaxed_in": "r²SCAN+rVV10", "starting_structure": "a calculated one from the Alexandria database"}, "values": {"refractive_index_at_long_wavelengths": 1.9, "electronic_permittivity": 3.62, "refractive_index_at_589_nm": 1.97, "refractive_index_at_589_nm_by_polarisation": {"across c": 1.97, "along c": 1.98}, "birefringence_at_long_wavelengths": 0.001, "birefringence_at_589_nm": 0.003, "abbe_number": 17, "onset_of_direct_absorption_at_1_per_μm_eV": 4.41, "onset_above_band_gap_eV": 0.12, "onset_of_direct_absorption_at_10_per_μm_eV": 4.43, "direct_absorption_at_589_nm_per_μm": 0, "efficiency_of_an_ideal_solar_cell_0.5_μm_thick_by_direct_absorption_percent": 0.0}, "ground_state": {"method": "r²SCAN+rVV10", "program": "dft", "energy_above_hull_meV_per_atom": 38, "magnetic_order": "none"}, "notes_on_the_results": {"notes": ["Every transition is moved up by 0.56 eV, which makes the least direct gap 4.41 eV, as in HSE06. The band gap in HSE06 is 4.29 eV, and without phonons nothing is absorbed between the two.", "The transition across r²SCAN+rVV10's least direct gap, at the zone-boundary point k = (0, 0.5, 1), is allowed: its Kane energy 2|p|²/m is 1.38 eV, as a mean over polarisations (1.2 across c and 1.6 along c).", "Up to 11 eV, the mean ε₂, smoothed by 0.1 eV, has peaks of 8.3 at 4.7 eV and 6.4 at 6.5 eV.", "Spin–orbit coupling, which is left out, narrows the least direct gap by 0.22 eV, and may move the onsets by as much.", "The remaining notes are on the crystal's structure and ground state.", "The crystal's relaxation moved far from the starting structure."]}, "run_times": {"this_property": ["HSE06 single point with band energies (10 atoms, 25 k-points, bands at 5 k-points): 18 s on 16 vCPUs (Intel Xeon).", "r²SCAN+rVV10 single point with independent-particle optics (10 atoms, 4×4×4 k-mesh, 84 bands, k·p interpolation between the k-points): 39 s on 4 vCPUs (Intel Xeon).", "r²SCAN+rVV10 single point with independent-particle optics (10 atoms, 4×4×4 k-mesh, 1 k-point for the optics, 23 empty bands): 31 s on 4 vCPUs (Intel Xeon).", "Together these used 9.5 vCPU-minutes."]}}